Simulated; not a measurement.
{"defect": "a vacancy of O", "passivant": "2 H", "place": "1.8 Å into the amorphous Al₂O₃ from interface 1, the upper As-terminated (001) face of GaAs under Al₂O₃", "stack": "Al₂O₃ on As-terminated GaAs(001)", "series": ["the passivants of one O vacancy (at O189, a vacancy of O) in a stack of Al₂O₃ on As-terminated GaAs(001), by the passivant"], "model": "The clean cell has 242 atoms and is 11.3 × 11.3 Å in the plane. It repeats 19 Å of GaAs and 12 Å of amorphous Al₂O₃, with no vacuum. The cell is a periodic stack of 19 Å of GaAs(001), at its own r²SCAN lattice in the plane, and 12 Å of amorphous Al₂O₃, of about 3.1 g/cm³. The channel's two faces have 12 As–Al and 4 As–H bonds, and 4 As–As between their own atoms. The film has just enough oxygen to close every shell. The learned potentials NEP89 and PET-MAD melted the film and cooled it over about 110 ps, with restraints that kept the faces' chosen bonds, the layers and a small dipole, and kept it from crystallising. It was chosen from several such quenches for a clean gap and a weak field in the channel, in r²SCAN. r²SCAN made and undid 24 defects in it, to let it settle, and relaxed its atoms and its period. A real interface has many local structures, and this is only one model. Its faces' As was allowed to bond to the film's metal but not to O, which sets a large dipole. Eight As atoms there are threefold. In HSE06 the film's bands, and probably its defects' levels with them, lie 1.0 eV lower against the channel than on a cation-terminated (001) face, and the barrier for electrons is 0.4 eV in place of 1.4. Measured barriers are nearer the latter.", "method": "Plane-wave PAW DFT in our DFT code, with waves that fade out about a cutoff of 510 eV and end at 561, the one k-point (¼, ¼, ¼) and 0.01 eV of Gaussian smearing. The meta-GGA r²SCAN and the screened hybrid HSE06 each relaxed all the atoms, at a fixed lattice. The learned potential PET-MAD, which knows no charge, relaxed 56 starts of the bare defect and 108 with the passivant, and proposed their forms. Rough neutral single points, and then the relaxed states' orbitals, suggested which charges could be stable with the Fermi level between about -1.6 and 1.5 eV on HSE06's scale below. No charge past ±4 was tried, nor past ±2 in a cell that differs from the clean one only by an O atom or an added H. r²SCAN relaxed the likeliest forms, and any that were built by rule, with the charge +2, 0, −1 or −2 when bare and +2, +1 or 0 with the passivant. In each charge that the bare defect or the passivated one held, it also relaxed any new form among the lowest two that another learned potential found from those forms and 32 or more distortions. For the bare and the passivated defect that search had two rounds, whose starts and forms are counted together, repeats included. The second had more and other distortions, and handed up to twice as many forms to r²SCAN. HSE06 relaxed the lowest of them, and further starts. Each charge's lowest state was then solved again with a free spin and a search for lower electronic states. A charge counts only if it stays at the defect, and its periodic images are removed by this study's own solution of Komsa and Pasquarello's model for layered dielectrics. The single points are only of the charges that HSE06 holds. So small a cell can't show a shallow level. A layer's band edges are calculated apart, in the same functional on a k-mesh, and lined up by the potential at its inner atoms. They are the bulk material's, and lack a thin layer's confinement, though a monolayer's are those of the lone sheet. A crystal's have r²SCAN's shift from spin–orbit coupling, which nothing else has, and a glass's lie in the tails of its bands. No energy has vibrations or temperature.", "known_errors": "Against 10 measured activation energies of H₂'s reaction with dangling bonds and of the H's loss, with zero-point terms, HSE06 was 0.35 eV off on average (16% of their size). That missed our marks, but beat predicting no change between like cases. The others' mean misses were: HISS 0.36 eV (17%), r²SCAN 0.39 eV (18%). At the Si and Ge of a channel, its barriers counted from H₂ in the gas were on average 0.33 eV too low (21%), and its energies to free an H atom 0.48 eV too high (18%). Some of the measured barriers count from H₂ dissolved in the oxide, which could move that first error by 0.1 eV (6%) either way. Those are all in Si, SiGe, SiC or SiO₂, and no other material's, passivant's or step's energy was checked. r²SCAN's anharmonic X–H stretches were on average 2.6% from 12 measured ones, some of them on free surfaces. That failed our check, as it did no better between like cases than predicting no change. Against 10 measured levels of dangling bonds at Si and SiC under SiO₂, HSE06 was 0.58 eV off on average (28% of the gap). That failed our check, as it did no better between like cases than predicting no change. On Si its +1/0 levels were on average 0.31 eV too low (28%), and its 0/−1 levels 0.13 eV too high (12%). On SiC those of a C adatom over a second-layer C, which may not be the measured centre, were 2.01 eV too high (62%). Against 46 measured levels of main-group defects in bulk crystals, placed in the middle of such stacks' channels, HSE06 gave a value for 43, and was 0.13 eV off on average (7% of the gap). That missed our marks, but beat predicting no change between like cases. Against 24 measured levels of transition metals placed likewise, HSE06 was 0.18 eV off on average (13% of the gap). That passed our check. Against 9 measured levels in insulators, which are less surely assigned, HSE06 gave a value for 7, and was 0.54 eV off on average (8% of the insulator's calculated gap), mostly too low. That missed our marks, but beat predicting no change between like cases. Against 36 measured valence offsets at insulators, HSE06 was 0.73 eV off on average (36% of their size), mostly too low. That missed our marks, but beat predicting no change between like cases. HSE06's isotropic hyperfine couplings were a median of 22% from 9 measured ones. That missed our marks, but beat predicting no change between like cases. This stack's HSE06 barrier for holes from GaAs into amorphous Al₂O₃, as a mean over its interfaces, is 1.01 eV (36%) over the median of 3 laboratories' measurements, which span 0.7 eV. This stack's HSE06 barrier for electrons from the valence edge of GaAs into amorphous Al₂O₃, as a mean over its interfaces, is 1.87 eV (54%) under the median of 2 laboratories' measurements. A 4×4 k-mesh moved r²SCAN's formation energies of seven defects by up to 0.03 eV (about 1%) in a stack on Si that is 12 Å wide, and a Si vacancy's by 0.18 eV (about 5%) in one of 11 Å. The search for forms had one round unless the method says two, and it can miss a lower one, above all in a glass. After one round, a harder search put some charge over 0.1 eV lower in r²SCAN in 18 of 70 random defects, by 0.55 eV on average (19% of those formation energies) and up to 1.3. After two, a third round did so in 8 of 50 others, by 0.47 eV on average (23% of those formation energies) and up to 1.0. A state with fewer than two unpaired electrons had our DFT code's light search for lower electronic states, and its standard one lowered none of 180 such states. In 139 defects, VASP's r²SCAN levels on the same structures differed by 0.02 eV on average (0.8% of the first layer's HSE06 gap). In 73 cases drawn at random, a wider search from another seed found a passivated form over 0.1 eV lower in r²SCAN for 21, by up to 3.44 eV (74% of its binding energy). In 69 cases, VASP's r²SCAN binding energy on the same structures differed by 0.03 eV on average (0.5%).", "notes": ["In HSE06's charge +2 the passivant has left the vacancy's neighbours, and bonds only to O188 and O172. That charge's energies and levels are those of the open vacancy with the passivant beside it.", "In HSE06's charge +1 the passivant has left the vacancy's neighbours, and bonds only to O188 and O172. That charge's energies and levels are those of the open vacancy with the passivant beside it.", "The lone interstitial: In HSE06's charge +1 it brings the new bonds As98–Al128 and O172–H243. In HSE06's charge −1 it brings the new bond Al113–H243.", "At a level outside the gap of GaAs, one of the two charges would in time give its carrier to those bands. It stays at the defect here, since this thin cell's gap is wider or its own atoms hold it.", "Bare: No vacancy was annealed. An ionic glass can close up around an ionised one, so charge +2 may reach lower forms, which would raise its levels. In two bulk cells of amorphous IGZO, anneals gained 0.5 to 0.9 eV, though much of that may have been the glass's own ageing.", "Bare: The defect may have further levels in its own layer's wider gap, since a charge whose orbital lies in the bands of GaAs can't be kept on it here.", "Bare: A level within about 1 eV of an edge of amorphous Al₂O₃ may be that of a carrier which the glass traps by itself, beside the defect.", "With the passivant: The defect may have further levels in its own layer's wider gap, since a charge whose orbital lies in the bands of GaAs can't be kept on it here.", "With the passivant: In charge +2 it lies 3.1 Å into the amorphous Al₂O₃ from interface 1, the upper As-terminated (001) face of GaAs under Al₂O₃.", "With the passivant: In charge +1 it lies 3.1 Å into the amorphous Al₂O₃ from interface 1, the upper As-terminated (001) face of GaAs under Al₂O₃.", "The interstitial H that some binding energies count from isn't at the named place in every charge. In HSE06 its charge −1 lies 5.9 Å into the amorphous Al₂O₃."], "conventions": "Edges, levels and orbitals count from each functional's own valence edge of GaAs, where that layer comes nearest to the bare defect, though a lone interstitial inside that layer counts from the edge at its own place. A built-in field makes that edge vary with depth, which moves any energy that changes the charge. A binding energy is what it takes to remove the passivant, and a reaction energy is negative where passivation gives energy off. An energy at an edge or at mid-gap has the Fermi level there in GaAs, and each defect in its lowest held charge. Atoms keep their numbers in the clean stack, added ones follow those, and z runs across the layers. Each near atom is at its periodic image nearest the defect, so a bond may cross the cell's edge. An IAO charge is an atom's charge in our DFT code's intrinsic atomic orbitals.", "band_edges_eV": {"HSE06": {"GaAs": {"valence": 0.0, "conduction": 1.25}, "amorphous Al₂O₃": {"valence": -3.96, "conduction": 1.48}}, "HISS": {"GaAs": {"valence": 0.0, "conduction": 1.62}, "amorphous Al₂O₃": {"valence": -4.55, "conduction": 1.95}}, "TASK": {"GaAs": {"valence": 0.0, "conduction": 1.56}, "amorphous Al₂O₃": {"valence": -3.68, "conduction": 2.44}}, "r²SCAN": {"GaAs": {"valence": 0.0, "conduction": 0.85}, "amorphous Al₂O₃": {"valence": -3.32, "conduction": 1.05}}, "G₀W₀ from HSE06, in the bulk crystal, on HSE06's scale, with no like correction to the defect's levels": {"known_error": "G₀W₀'s edges aren't shown to be better than the hybrids'. It has no vertex terms or vibrations, its gap of Si is 1.41 eV, or 26% over the 1.12 measured at room temperature, and a start from r²SCAN made seven crystals' gaps 6 to 15% narrower.", "GaAs": {"valence": -0.58, "conduction": 0.91}}}, "binding_energy_eV": {"against 2 free H atoms": {"with both in charge 0": {"HSE06": 4.81, "HISS": 4.98, "r²SCAN": 5.08}, "at the valence edge": {"HSE06": 4.81, "HISS": 4.98, "r²SCAN": 5.08}, "at mid-gap": {"HSE06": 4.81, "HISS": 4.98, "r²SCAN": 5.08}, "at the conduction edge": {"HSE06": 4.81, "HISS": 4.98, "r²SCAN": 5.08}}, "against 2 separate atoms of interstitial H, as found at one place 4.4 Å into the amorphous Al₂O₃": {"at the valence edge, where HSE06 gives that the charge +1": {"r²SCAN": 1.11}, "at mid-gap, where HSE06 gives that the charge −1": {"HSE06": 0.25, "r²SCAN": 0.26}, "at the conduction edge, where HSE06 gives that the charge −1": {"HSE06": -1.0, "r²SCAN": -0.59}}}, "reaction_energy_at_mid-gap_eV": {"exchanging atoms with H₂ molecules": {"HSE06": -0.28, "HISS": -0.46, "r²SCAN": -0.41}}, "effect on the gap of GaAs": {"bare, it is neutral across the gap; with the passivant, it is neutral across the gap": ["HSE06", "HISS", "r²SCAN"], "bare, it has a deep level in the gap; with the passivant, it is neutral across the gap": ["TASK"]}, "lowest_held_charges_as_the_Fermi_level_rises_through_that_gap": {"bare": {"HSE06": ["0"], "HISS": ["0"], "TASK": ["0", "−1", "−2"], "r²SCAN": ["0"]}, "passivated": {"HSE06": ["0"], "HISS": ["0"], "TASK": ["0"], "r²SCAN": ["0"]}}, "charge_transition_levels_eV": {"bare": {"0/−1, which are never the lowest together in HSE06": {"HSE06": 1.51, "HISS": 1.68, "TASK": 1.43, "r²SCAN": 1.24}, "0/−2": {"HSE06": 1.47, "HISS": 1.67, "TASK": 1.44}, "−1/−2, which are never the lowest together in HSE06": {"HSE06": 1.42, "HISS": 1.67, "TASK": 1.44}}, "passivated": {"+2/+1, which are never the lowest together in HSE06": {"HSE06": 0.54, "HISS": 0.65, "TASK": 0.55, "r²SCAN": 0.34}, "+2/0": {"HSE06": -1.22, "HISS": -1.26, "TASK": -2.13, "r²SCAN": -1.57}, "+1/0, which are never the lowest together in HSE06": {"HSE06": -2.99, "HISS": -3.17, "TASK": -4.82, "r²SCAN": -3.49}}}, "agreement_of_the_functionals": {"spread_of_the_binding_energy_at_mid-gap": "0.27 eV, or 6% of HSE06's binding energy", "all_give_the_reaction_with_the_elements_one_sign": true}, "bare_at_mid-gap_in_HSE06": [{"charge": "0", "net_spin_moment_mu_B": 0, "atoms": [{"atom": "Al119", "bonds_angstrom": {"O241": 1.815, "O164": 1.834, "O238": 1.867, "Al242": 2.576}, "bond_angles_degrees": [91.9, 93.9, 97.3, 113.5, 117.2, 135.5], "iao_charge": 0.89, "iao_charge_in_the_clean_stack": 1.36}, {"atom": "Al242", "bonds_angstrom": {"O155": 1.818, "O188": 1.872, "As100": 2.458, "Al119": 2.576}, "bond_angles_degrees": [89.3, 95.5, 110.7, 112.0, 112.5, 129.1], "iao_charge": 0.7, "iao_charge_in_the_clean_stack": 1.1}, {"atom": "Al192", "bonds_angstrom": {"O218": 1.765, "O164": 1.795, "O126": 1.869, "As103": 2.45}, "bond_angles_degrees": [96.2, 103.6, 112.2, 114.2, 114.3, 114.4], "iao_charge": 1.13, "iao_charge_in_the_clean_stack": 1.11}, {"atom": "O126", "bonds_angstrom": {"Al234": 1.755, "Al192": 1.869, "Al213": 1.998}, "bond_angles_degrees": [88.4, 129.9, 139.6], "iao_charge": -0.89, "iao_charge_in_the_clean_stack": -0.9}, {"atom": "Al152", "bonds_angstrom": {"O212": 1.738, "O168": 1.761, "O137": 1.774, "O167": 1.804}, "bond_angles_degrees": [88.9, 98.1, 101.8, 110.9, 111.0, 142.3], "iao_charge": 1.35, "iao_charge_in_the_clean_stack": 1.32}], "distances_across_the_defect_angstrom": {"Al119–Al242": 2.58, "Al119–Al192": 3.13, "Al242–Al192": 4.58}, "new_bonds_angstrom": {"Al119–Al242": 2.58, "O126–Al192": 1.87}, "broken_bonds_angstrom": {"O126–Al152": 2.78}, "largest_move_of_a_host_atom_angstrom": {"within 5 Å": 1.07, "beyond": 0.28}, "included_correction_for_periodic_images_eV": 0.0}], "passivated_in_HSE06": [{"charge": "+2", "net_spin_moment_mu_B": 0, "atoms": [{"atom": "H243", "bonds_angstrom": {"O188": 0.997}, "iao_charge": 0.4}, {"atom": "H244", "bonds_angstrom": {"O172": 0.989}, "iao_charge": 0.38}, {"atom": "Al119", "bonds_angstrom": {"O164": 1.835, "O241": 1.864, "O238": 1.865, "Al242": 2.531}, "bond_angles_degrees": [90.0, 92.6, 98.4, 113.8, 119.0, 135.0], "iao_charge": 0.89, "iao_charge_in_the_clean_stack": 1.36}, {"atom": "Al242", "bonds_angstrom": {"O155": 1.78, "O188": 1.958, "As100": 2.384, "Al119": 2.531}, "bond_angles_degrees": [92.4, 100.1, 101.6, 116.8, 117.6, 119.8], "iao_charge": 0.65, "iao_charge_in_the_clean_stack": 1.1}, {"atom": "Al192", "bonds_angstrom": {"O218": 1.76, "O126": 1.839, "O164": 1.866, "As103": 2.482}, "bond_angles_degrees": [104.1, 105.3, 107.9, 111.4, 113.1, 114.8], "iao_charge": 1.14, "iao_charge_in_the_clean_stack": 1.11}, {"atom": "O126", "bonds_angstrom": {"Al234": 1.724, "Al192": 1.839, "Al152": 2.156}, "bond_angles_degrees": [108.5, 112.9, 138.6], "iao_charge": -0.9, "iao_charge_in_the_clean_stack": -0.9}, {"atom": "Al213", "bonds_angstrom": {"O168": 1.769, "As102": 2.354, "As103": 2.403}, "bond_angles_degrees": [105.6, 111.0, 140.6], "iao_charge": 0.73, "iao_charge_in_the_clean_stack": 0.83}, {"atom": "Al144", "bonds_angstrom": {"O186": 1.732, "O237": 1.79, "O170": 1.96, "As101": 2.653}, "bond_angles_degrees": [82.4, 91.3, 95.0, 108.9, 121.4, 161.6], "iao_charge": 1.12, "iao_charge_in_the_clean_stack": 1.21}], "distances_across_the_defect_angstrom": {"Al119–Al242": 2.53, "Al119–Al192": 3.3, "Al242–Al192": 4.8}, "new_bonds_angstrom": {"Al119–Al242": 2.53, "O126–Al192": 1.84, "O172–H244": 0.99, "O188–H243": 1.0}, "broken_bonds_angstrom": {"O126–Al213": 2.97, "Al144–O188": 2.51, "O172–Al190": 3.23}, "largest_move_of_a_host_atom_angstrom": {"within 5 Å": 1.2, "beyond": 0.69}, "included_correction_for_periodic_images_eV": 0.21}, {"charge": "+1", "net_spin_moment_mu_B": 1, "atoms": [{"atom": "H243", "bonds_angstrom": {"O188": 0.992}, "iao_charge": 0.4}, {"atom": "H244", "bonds_angstrom": {"O172": 0.991}, "iao_charge": 0.38}, {"atom": "Al119", "bonds_angstrom": {"O164": 1.839, "O241": 1.878, "O238": 1.886, "Al242": 2.518}, "bond_angles_degrees": [89.7, 91.5, 96.9, 114.3, 121.4, 135.2], "iao_charge": 0.88, "iao_charge_in_the_clean_stack": 1.36}, {"atom": "Al242", "bonds_angstrom": {"O155": 1.781, "O188": 1.852, "As100": 2.377, "Al119": 2.518}, "bond_angles_degrees": [93.6, 97.4, 103.5, 116.0, 116.8, 121.3], "iao_charge": 0.67, "iao_charge_in_the_clean_stack": 1.1}, {"atom": "Al192", "bonds_angstrom": {"O218": 1.77, "O126": 1.866, "O164": 1.872, "As103": 2.506}, "bond_angles_degrees": [103.7, 107.6, 109.4, 110.4, 110.9, 114.4], "iao_charge": 1.14, "iao_charge_in_the_clean_stack": 1.11}, {"atom": "O126", "bonds_angstrom": {"Al234": 1.777, "Al192": 1.866, "Al152": 2.121}, "bond_angles_degrees": [111.5, 112.2, 136.3], "iao_charge": -0.89, "iao_charge_in_the_clean_stack": -0.9}, {"atom": "Al213", "bonds_angstrom": {"O168": 1.767, "As102": 2.35, "As103": 2.405}, "bond_angles_degrees": [105.2, 112.8, 140.2], "iao_charge": 0.73, "iao_charge_in_the_clean_stack": 0.83}, {"atom": "Al144", "bonds_angstrom": {"O186": 1.772, "O237": 1.791, "O170": 1.952, "As101": 2.814}, "bond_angles_degrees": [80.9, 90.4, 101.1, 102.5, 115.6, 164.6], "iao_charge": 0.96, "iao_charge_in_the_clean_stack": 1.21}], "distances_across_the_defect_angstrom": {"Al119–Al242": 2.52, "Al119–Al192": 3.35, "Al242–Al192": 4.88}, "new_bonds_angstrom": {"Al119–Al242": 2.52, "O126–Al192": 1.87, "O172–H244": 0.99, "O188–H243": 0.99}, "broken_bonds_angstrom": {"O126–Al213": 2.96, "Al144–O188": 2.71, "O172–Al190": 3.26}, "largest_move_of_a_host_atom_angstrom": {"within 5 Å": 1.27, "beyond": 0.66}, "hirshfeld_spins": {"Al144": 0.22, "Al234": 0.17, "Al134": 0.1, "O237": 0.07}, "hyperfine_couplings_MHz": [{"atom": "Al144", "isotope": "Al-27", "isotropic": 343.1, "principal_values": [322.4, 324.6, 382.2]}, {"atom": "As101", "isotope": "As-75", "isotropic": 311.7, "principal_values": [292.4, 296.6, 346.1]}, {"atom": "Al234", "isotope": "Al-27", "isotropic": 175.9, "principal_values": [163.0, 163.9, 200.8]}, {"atom": "O112", "isotope": "O-17", "isotropic": -104.5, "principal_values": [-118.4, -97.8, -97.5]}], "included_correction_for_periodic_images_eV": 0.05}, {"charge": "0", "net_spin_moment_mu_B": 0, "atoms": [{"atom": "H243", "bonds_angstrom": {"Al119": 1.752, "Al226": 1.816}, "bond_angles_degrees": [98.8], "iao_charge": -0.28}, {"atom": "H244", "bonds_angstrom": {"Al119": 1.688, "Al242": 1.69}, "bond_angles_degrees": [122.0], "iao_charge": -0.23}, {"atom": "Al119", "bonds_angstrom": {"H244": 1.688, "H243": 1.752, "O241": 1.786, "O164": 1.818, "O238": 1.884}, "iao_charge": 1.14, "iao_charge_in_the_clean_stack": 1.36}, {"atom": "Al242", "bonds_angstrom": {"H244": 1.69, "O155": 1.771, "O188": 1.83, "As100": 2.366}, "bond_angles_degrees": [92.6, 101.6, 106.7, 112.4, 119.8, 120.7], "iao_charge": 0.99, "iao_charge_in_the_clean_stack": 1.1}, {"atom": "Al192", "bonds_angstrom": {"O218": 1.76, "O164": 1.796, "O126": 1.861, "As103": 2.457}, "bond_angles_degrees": [96.3, 103.4, 113.1, 113.9, 113.9, 114.4], "iao_charge": 1.14, "iao_charge_in_the_clean_stack": 1.11}, {"atom": "O126", "bonds_angstrom": {"Al234": 1.756, "Al192": 1.861, "Al213": 1.997}, "bond_angles_degrees": [88.3, 130.6, 139.7], "iao_charge": -0.9, "iao_charge_in_the_clean_stack": -0.9}, {"atom": "Al152", "bonds_angstrom": {"O212": 1.739, "O168": 1.76, "O137": 1.769, "O167": 1.804}, "bond_angles_degrees": [89.1, 98.3, 101.9, 110.8, 112.2, 140.7], "iao_charge": 1.35, "iao_charge_in_the_clean_stack": 1.32}, {"atom": "O132", "bonds_angstrom": {"Al141": 1.696, "Al231": 1.76}, "bond_angles_degrees": [133.5], "iao_charge": -0.94, "iao_charge_in_the_clean_stack": -0.92}], "distances_across_the_defect_angstrom": {"Al119–Al242": 2.95, "Al119–Al192": 3.13, "Al242–Al192": 4.86}, "new_bonds_angstrom": {"Al119–H243": 1.75, "Al119–H244": 1.69, "O126–Al192": 1.86, "Al226–H243": 1.82, "Al242–H244": 1.69}, "broken_bonds_angstrom": {"O126–Al152": 2.82, "O132–Al174": 2.63}, "largest_move_of_a_host_atom_angstrom": {"within 5 Å": 1.13, "beyond": 0.31}, "included_correction_for_periodic_images_eV": -0.01, "near_atoms_angstrom": {"H244": [-0.54, -0.08, -0.85], "H243": [0.42, 0.08, 1.07], "Al119": [-0.82, -1.03, 0.51], "Al242": [-0.92, 1.57, -0.89], "O164": [0.22, -2.5, 0.3], "O241": [-1.21, -1.13, 2.25], "O188": [0.25, 2.79, -0.18], "Al226": [0.06, 0.04, 2.85], "O238": [-2.64, -1.23, 0.07], "O155": [-2.5, 1.59, -0.08], "Al192": [1.91, -2.33, -0.28], "O218": [2.87, -1.18, 0.66], "Al165": [2.87, 0.45, 1.57], "O228": [-0.97, 1.39, 2.9], "O129": [1.84, -0.17, 2.99], "Al144": [2.26, 2.7, 0.02], "O186": [3.35, 1.31, -0.14], "O170": [2.24, 2.19, 1.84], "Al206": [-3.78, 0.28, 0.18], "As100": [-1.35, 1.53, -3.22], "As103": [2.14, -2.06, -2.71], "O205": [0.05, -0.54, 4.6], "O126": [2.58, -4.07, -0.2], "O168": [4.71, -2.79, -0.44], "Al213": [3.78, -3.61, -1.72], "O137": [4.96, -2.68, 2.02], "O212": [-4.45, -4.06, 0.38], "Al234": [2.19, -5.62, 0.53], "Al152": [5.21, -3.94], "Al141": [-4.18, 0.86, 5.17], "Al231": [-2.15, 3.17, 5.98], "O132": [-3.24, 1.81, 6.22], "O167": [4.61, -5.41, 1.67]}}], "hydrogen's_vibrations_in_r²SCAN": {"charge": "0", "harmonic_modes_of_its_H_with_all_other_atoms_held_per_cm": [714, 816, 1118, 1328, 1460, 1799], "their_zero_point_energy_eV": {"H": 0.449, "D": 0.317}}, "higher_forms_with_the_passivant": {"charge +2": {"HSE06": [{"eV_higher": 0.14, "net_spin_moment_mu_B": 0, "new_bonds_angstrom": {"Al119–Al242": 2.59, "O126–Al192": 1.84, "O172–H243": 0.99, "O238–H244": 0.99}, "broken_bonds_angstrom": {"O126–Al213": 3.0, "O172–Al190": 3.26}}], "r²SCAN": [{"eV_higher": 0.08, "net_spin_moment_mu_B": 0, "new_bonds_angstrom": {"Al119–Al242": 2.58, "O126–Al192": 1.84, "O172–H243": 0.99, "O238–H244": 1.0}, "broken_bonds_angstrom": {"O126–Al213": 3.02, "O172–Al190": 3.25}}, {"eV_higher": 1.1, "net_spin_moment_mu_B": 0, "new_bonds_angstrom": {"Al119–Al242": 2.58, "O126–Al192": 1.82, "O164–H244": 0.98, "O168–Al192": 1.95, "O228–H243": 0.99}, "broken_bonds_angstrom": {"O126–Al213": 3.19, "O164–Al192": 2.44, "O172–Al190": 2.8}}, {"eV_higher": 1.27, "net_spin_moment_mu_B": 0, "new_bonds_angstrom": {"Al119–Al242": 2.52, "O126–Al192": 1.82, "O164–H243": 0.98, "O168–Al192": 1.96, "O188–H244": 1.01}, "broken_bonds_angstrom": {"O126–Al213": 3.19, "Al144–O188": 2.47, "O164–Al192": 2.42, "O172–Al190": 2.81}}]}, "charge 0": {"HSE06": [{"eV_higher": 0.08, "net_spin_moment_mu_B": 0, "new_bonds_angstrom": {"Al119–H244": 1.63, "O126–Al192": 1.84, "Al242–H243": 1.8, "Al242–H244": 1.87}, "broken_bonds_angstrom": {"O126–Al213": 2.94, "O132–Al174": 2.51, "O172–Al190": 2.68}}], "r²SCAN": [{"eV_higher": 0.04, "net_spin_moment_mu_B": 0, "new_bonds_angstrom": {"Al119–H244": 1.63, "O126–Al192": 1.84, "Al242–H243": 1.82, "Al242–H244": 1.85}, "broken_bonds_angstrom": {"O126–Al213": 2.97, "O132–Al174": 2.59, "O172–Al190": 2.71}}, {"eV_higher": 0.38, "net_spin_moment_mu_B": 0, "new_bonds_angstrom": {"Al119–H243": 1.63, "Al192–H244": 1.73, "Al242–H243": 1.68}, "broken_bonds_angstrom": {"O172–Al190": 2.75}}, {"eV_higher": 0.45, "net_spin_moment_mu_B": 0, "new_bonds_angstrom": {"Al119–H243": 1.7, "Al119–H244": 1.84, "Al192–H244": 1.69, "Al242–H243": 1.67}}, {"eV_higher": 0.49, "net_spin_moment_mu_B": 0, "new_bonds_angstrom": {"Al119–O139": 1.92, "Al119–H243": 1.64, "Al192–H244": 1.72, "Al242–H243": 1.69}, "broken_bonds_angstrom": {"Al135–O139": 2.92}}, {"eV_higher": 3.8, "net_spin_moment_mu_B": 0, "new_bonds_angstrom": {"Al119–Al242": 2.5, "O126–Al192": 1.88, "O172–H244": 1.0, "O188–H243": 0.99}, "broken_bonds_angstrom": {"O126–Al213": 2.97, "Al144–O188": 2.73, "O172–Al190": 3.29}}]}}, "run_times": ["r²SCAN relaxation in our DFT code, 43 runs (241 to 243 atoms): 137 to 2,585 s each on 16 vCPUs (AMD EPYC, Intel Xeon, Intel Xeon 6975P-C, Intel Xeon Platinum 8488C).", "search of the defect's forms with the learned potential PET-MAD, 6 runs (241 to 243 atoms): 326 to 708 s each on 16 vCPUs (AMD EPYC).", "r²SCAN single point with a search for lower states in our DFT code, 5 runs (241 to 243 atoms): 100 to 263 s each on 32 vCPUs (AMD EPYC, AMD EPYC 9755, Intel Xeon).", "r²SCAN rough single points on the proposed forms in our DFT code, 19 runs (241 to 243 atoms): 115 to 368 s each on 16 vCPUs (AMD EPYC, AMD EPYC 9755, Intel Xeon, Intel Xeon 6975P-C).", "relaxations with a learned potential, and not DFT, 10 runs (241 to 243 atoms): 6 to 16 s each on one shared H100.", "HSE06 relaxation in our DFT code (242 atoms): 32 s on one H200.", "HSE06 single point with a search for lower states in our DFT code (242 atoms): 48 s on one H200.", "HSE06 relaxation in our DFT code, 7 runs (241 to 243 atoms): 227 to 3,402 s each on 32 vCPUs (AMD EPYC, AMD EPYC 9755, Intel Xeon).", "HSE06 single point with a search for lower states in our DFT code, 5 runs (241 to 243 atoms): 889 to 2,034 s each on 32 vCPUs (AMD EPYC, Intel Xeon).", "HISS single point with a search for lower states in our DFT code, 3 runs (241 atoms): 944 to 1,580 s each on 32 vCPUs (AMD EPYC, Intel Xeon).", "HISS single point with a search for lower states in our DFT code (242 atoms): 74 s on one H200.", "TASK single point with a search for lower states in our DFT code, 4 runs (241 to 242 atoms): 99 to 400 s each on 32 vCPUs (AMD EPYC, Intel Xeon).", "r²SCAN relaxation in our DFT code, 17 runs (242 to 243 atoms): 14 to 34 s each on one H100.", "r²SCAN single point with a search for lower states in our DFT code, 3 runs (243 atoms): 14 to 17 s each on one H100.", "HSE06 relaxation in our DFT code, 5 runs (243 atoms): 19 to 33 s each on one H100.", "HSE06 single point with a search for lower states in our DFT code, 3 runs (243 atoms): 46 to 52 s each on one H100.", "HISS single point with a search for lower states in our DFT code, 3 runs (243 atoms): 62 to 63 s each on one H100.", "TASK single point with a search for lower states in our DFT code, 3 runs (243 atoms): 14 to 17 s each on one H100.", "r²SCAN displacements of hydrogen in our DFT code (243 atoms): 783 s on 16 vCPUs (AMD EPYC 9755)."]}